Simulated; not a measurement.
{"formula": "CuAl2Cr3Se8", "space_group": "R3m", "property": "Bader charges", "method": {"name": "r²SCAN, with Bader's analysis of the density", "program": "our DFT code", "known_error": "In our tests on over 100 crystals, our DFT code's and VASP's mean charges of an element differed by 0.01 e in the median, and by about 0.3 e at most, in perchlorates, where our DFT code's match a calculation with all the electrons."}, "notes": ["Sites are numbered by element in the order of the structure's list, and are given only where an element's atoms differ by 0.05 e or more.", "A Bader charge is not an oxidation state: in a salt it's usually smaller, and in an alloy it also counts how the atoms share the space.", "Our own script averages the atoms' charges, and gives any maximum of the density on a bond between two like atoms of a non-metal or metalloid to those atoms.", "The remaining notes are on the crystal's structure and ground state.", "r²SCAN can choose the wrong magnetic order, or give one to a crystal that really has none."], "caution": "The crystal's structure or ground state is in some doubt; see the notes after the results.", "values": {"mean_charges_e": {"Cu": 0.47, "Al": 2.22, "Cr": 1.27, "Se": -1.09}, "charges_of_unlike_sites_e": {"Se1": -1.14, "Se2": -0.8, "Se3": -1.01, "Se4": -1.25}, "mean_basin_volumes_Å3": {"Cu": 15.4, "Al": 6.1, "Cr": 10.7, "Se": 28.7}}, "structure": {"cell": {"a": 7.423, "c": 18.18}, "sites": [["Cu", "3a", 0, 0, 0], ["Al", "3a", 0, 0, 0.2502], ["Al", "3a", 0, 0, 0.6331], ["Cr", "9b", 0.1715, 0.8285, 0.4578], ["Se", "3a", 0, 0, 0.383], ["Se", "3a", 0, 0, 0.8677], ["Se", "9b", 0.1576, 0.8424, 0.7124], ["Se", "9b", 0.178, 0.822, 0.2069]], "relaxed_in": "r²SCAN", "starting_structure": "a calculated one, made by putting other elements into a structure from the Materials Project or the Crystallography Open Database and relaxing it with the learned potential PET-OMat"}, "ground_state": {"method": "r²SCAN", "program": "our DFT code", "energy_above_hull_meV_per_atom": 7, "magnetic_order": "antiferromagnetic"}, "notes_on_the_results": {"notes": ["The remaining notes are on the crystal's structure and ground state.", "Without a U, the gap in r²SCAN of a compound with moments on an open d shell can be several times too narrow."]}, "run_times": {"this_property": ["Our DFT code, r²SCAN single point with Bader charges (28 atoms, 64 k-points, spin-polarised): 56 s on 16 vCPUs (AMD EPYC)."]}}